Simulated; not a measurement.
{"reaction": "SiH3(iBu) → SiH4 + Me2C=CH2", "what": "β-Hydride elimination from iBu in isobutylsilane, in the gas", "ligands": {"iBu": "isobutyl"}, "about": "Each species is calculated as one uncharged molecule in vacuum, in its lowest form found, whatever its form in a real solid, liquid or vapour. Molecules are chosen to fill series, and some have never been made.", "series": ["β-Hydride elimination from iBu in MH3(iBu), in the gas", "β-Hydride elimination from X in SiH3X, in the gas", "β-Hydride elimination from iBu in Si(iBu)Z3, in the gas"], "method": {"program": "The DFT code, in Gaussian basis sets, with all electrons and scalar relativity (X2C).", "structures": "Shapes, conformers and spins were searched with the learned potential OrbMol-v2. The lowest few of each spin were then relaxed in PBE0-D3(BJ), which also gave the harmonic vibrations. That used x2c-TZVPPall on C and H, and the energies' basis on other atoms.", "energies": "Single points on those structures, each with a search for lower electronic states, in x2c-TZVPPall (quadruple zeta from K on) with added diffuse functions, and with no counterpoise correction. Open shells are unrestricted, and so is a singlet where that lowers it. Each species has the spin that is lowest in ωB97M-V, which is the main method. ωB97M(2) is a double hybrid.", "CCSD(T)": "On restricted Hartree–Fock orbitals, in x2c-TZVPPall, plus MP2's change on going to x2c-QZVPPall with added diffuse functions. Hf to Hg instead have cc-pwCVTZ-PP and cc-pwCVQZ-PP, with core potentials. The valence is correlated, with any shells just under it, and the rest is frozen. It isn't extrapolated to a complete basis.", "thermal_terms": "An ideal gas at 1 bar, of rigid rotors with PBE0-D3(BJ)'s unscaled harmonic vibrations. The entropy of modes under about 100 cm⁻¹ is damped by Grimme's formula. Only one conformer counts, so entropies and free energies of floppy molecules are rough. All the methods share these terms, and the spin–orbit shift.", "charges_and_bond_orders": "Intrinsic charges and spin populations come from the DFT code's own form of intrinsic atomic orbitals, and bond orders are Wiberg–Mayer indices in similar orbitals.", "spin_orbit_coupling": "Only degenerate radicals' first-order lowering is counted, from their PBE0 orbitals, or for a free atom from the DFT code's built-in PBE atom."}, "check_against_measurements": "This kind of step is unchecked, as the check had no such case. On 16 measured enthalpies of reductive elimination (of H2, CH4, SiH4 or a halogen, mostly from groups 13 and 14), ωB97M-V is off by a mean of 11 kJ/mol (3.7%), and passes the marks that were set beforehand.", "check_of_the_search": "Of 139 random reactions that were searched again, with 2.5 times the effort and other random starts, 0 of 263 species and 2 of 32 saddles came out over 4 kJ/mol lower. The largest fall in a barrier was 41 kJ/mol (13%). The reaction enthalpies moved by a mean of 0.1 kJ/mol (0.04%). That leaves out 1 whose repeat hadn't ended.", "products_less_reactants": {"enthalpy_at_298_K_kJ_per_mol": {"ωB97M-V": 102.6, "PBE0-D3(BJ)": 111.5, "r²SCAN-D4": 102.1, "ωB97M(2)": 102.8, "CCSD(T)": 99.1}, "agreement": "The 5 values agree on its sign. They span 12 kJ/mol, or 12% of ωB97M-V's.", "its_parts_kJ_per_mol": {"ωB97M-V electronic energy": 118.7, "spin–orbit shift": 0.0, "PBE0-D3(BJ) zero-point energy": -19.9, "heating to 298 K": 3.7}, "PBE0-D3(BJ)_entropy_at_298_K_J_per_mol_K": 136, "ωB97M-V_Gibbs_energy_at_1_bar_kJ_per_mol": {"298 K": 62, "500 K": 34, "700 K": 6}, "D3(BJ)_dispersion's_part_of_PBE0's_value_kJ_per_mol": 10.7}, "barrier": {"path": "One step, in the reactant's spin, in which a hydrogen moves from the ligand's β carbon to the centre, through a four-membered ring. No other mechanism was searched, and one may be faster.", "search": "It's the lowest found in 16 tries with the learned potential OrbMol-v2, refined in PBE0-D3(BJ). Only the potential's own saddle, which lies close by, was followed downhill to both sides.", "check_against_measurements": "This reaction counts as unchecked, as the check had too few cases like it. A check on 9 measured activation energies (of β-hydride elimination from alkyls of B, Al and Ga, and of the decay of SiH4, Si2H6 and GeH4) missed its marks, as only 5 gave a saddle in PBE0. With ωB97M-V added for such saddles, 9 of the same cases give one, and ωB97M-V is off by a mean of 10 kJ/mol (6.3%), and most on Si2H6, whose saddle lies under its products. Its changes between like molecules are 83% off, and too few are clear for a verdict.", "from_the_separate_reactants_to_the_saddle_without_tunnelling": {"enthalpy_at_298_K_kJ_per_mol": {"ωB97M-V": 293.9, "PBE0-D3(BJ)": 280.8, "r²SCAN-D4": 271.2, "ωB97M(2)": 302.3, "CCSD(T)": 301.5}, "agreement": "The 5 values agree on its sign. They span 31 kJ/mol, or 11% of ωB97M-V's.", "its_parts_kJ_per_mol": {"ωB97M-V electronic energy": 309.0, "spin–orbit shift": 0.0, "PBE0-D3(BJ) zero-point energy": -13.0, "heating to 298 K": -2.1}, "PBE0-D3(BJ)_entropy_at_298_K_J_per_mol_K": -24, "ωB97M-V_Gibbs_energy_at_1_bar_kJ_per_mol": {"298 K": 301, "500 K": 305, "700 K": 309}, "D3(BJ)_dispersion's_part_of_PBE0's_value_kJ_per_mol": -2.6}, "saddle_in_PBE0-D3(BJ)": {"imaginary_wavenumber_cm⁻¹": 866, "breaking": [{"bond": "C–H", "length_Å": 1.772, "order": 0.23}, {"bond": "Si–C", "length_Å": 2.071, "order": 0.61}], "forming": [{"bond": "Si–H", "length_Å": 1.575, "order": 0.67}], "moving_hydrogen's_intrinsic_charge_e": -0.07, "centre's_intrinsic_charge_e": 0.54, "atoms_Å": "Si 0.000 0.000 0.000; H 0.476 0.374 -1.395; H -1.115 -0.917 -0.462; H -0.260 -0.184 1.487; C 2.030 1.314 2.128; C 1.623 1.566 0.717; C 2.658 1.790 -0.331; C 0.300 1.997 0.463; H 2.978 0.780 2.192; H 2.129 2.266 2.660; H 1.252 0.738 2.639; H 1.525 -0.166 0.357; H 2.905 2.855 -0.384; H 2.259 1.501 -1.309; H 3.571 1.230 -0.131; H 0.119 2.580 -0.431; H -0.326 2.243 1.312"}}, "rates": {"method": "Transition-state theory for this one path, with no tunnelling or recrossing. It's capped where the step or its reverse would outrun the collisions of hard spheres 5 Å across. It's the forward rate alone, in the high-pressure limit, so a small molecule at a reactor's pressure can be far slower, and a surface far faster. The rates aren't checked against measurements, and an error of 10 kJ/mol changes one 8-fold at 300 °C. The methods share their entropies, whose error can be tenfold too, and isn't in the spread.", "200 °C": {"log10_of_the_rate_per_s": {"ωB97M-V": -20.6, "PBE0-D3(BJ)": -19.2, "r²SCAN-D4": -18.1, "ωB97M(2)": -21.5, "CCSD(T)": -21.4}, "spread_across_methods_in_powers_of_ten": 3.4, "in_ωB97M-V": {"set_by": "the saddle", "ΔH_kJ_per_mol": 293, "log10_of_the_prefactor_of_exp(−ΔH/RT)_per_s": 11.8}}, "300 °C": {"log10_of_the_rate_per_s": {"ωB97M-V": -14.8, "PBE0-D3(BJ)": -13.6, "r²SCAN-D4": -12.8, "ωB97M(2)": -15.6, "CCSD(T)": -15.5}, "spread_across_methods_in_powers_of_ten": 2.8, "in_ωB97M-V": {"set_by": "the saddle", "ΔH_kJ_per_mol": 293, "log10_of_the_prefactor_of_exp(−ΔH/RT)_per_s": 11.9}}, "400 °C": {"log10_of_the_rate_per_s": {"ωB97M-V": -10.8, "PBE0-D3(BJ)": -9.7, "r²SCAN-D4": -9.0, "ωB97M(2)": -11.4, "CCSD(T)": -11.3}, "spread_across_methods_in_powers_of_ten": 2.4, "in_ωB97M-V": {"set_by": "the saddle", "ΔH_kJ_per_mol": 293, "log10_of_the_prefactor_of_exp(−ΔH/RT)_per_s": 12.0}}}, "species": [{"species": "SiH3(iBu)", "name": "isobutylsilane", "formula": "C4H12Si", "spin": "singlet", "starts_relaxed": {"by the learned potential": 24, "by DFT, until clearly higher": 2}, "in_PBE0-D3(BJ)": {"bonds_to_the_centre": [{"ligand": "H", "count": 3, "distances_Å": {"Si–H": 1.487}, "bond_order": 0.96, "relaxed_force_constant_N_per_m": 279, "ligand's_intrinsic_charge_e": -0.13}, {"ligand": "iBu", "count": 1, "distances_Å": {"Si–C": 1.878}, "bond_order": 0.94, "relaxed_force_constant_N_per_m": 276, "ligand's_intrinsic_charge_e": -0.25}], "angles_degrees": {"C–Si–H": [110, 112], "H–Si–H": [108]}, "centre's_charge_e": {"intrinsic": 0.62, "Bader": 2.71}, "dipole_moment_D": 0.92, "highest_filled_level_eV": -8.42, "orbital_gap_eV": 8.23, "zero_point_energy_kJ_per_mol": 384.4, "entropy_at_298_K_J_per_mol_K": 359, "strongest_harmonic_infrared_bands_[cm⁻¹,km/mol]": [[927, 219], [2206, 221], [2210, 97], [3110, 59], [3119, 64]], "atoms_Å": "Si 0.000 0.000 0.000; H 0.469 -0.404 -1.352; H -1.480 0.143 -0.056; H 0.331 -1.099 0.949; C 2.738 2.859 1.532; C 2.261 1.530 0.964; C 3.131 1.106 -0.210; C 0.782 1.608 0.576; H 3.782 2.804 1.849; H 2.659 3.648 0.779; H 2.139 3.161 2.394; H 2.362 0.771 1.750; H 3.035 1.817 -1.036; H 2.855 0.121 -0.591; H 4.184 1.069 0.077; H 0.645 2.360 -0.210; H 0.196 1.960 1.432"}}, {"species": "SiH4", "name": "silane", "formula": "H4Si", "spin": "singlet", "starts_relaxed": {"by the learned potential": 16, "by DFT, until clearly higher": 3}, "in_PBE0-D3(BJ)": {"bonds_to_the_centre": [{"ligand": "H", "count": 4, "distances_Å": {"Si–H": 1.484}, "bond_order": 0.98, "relaxed_force_constant_N_per_m": 286, "ligand's_intrinsic_charge_e": -0.11}], "angles_degrees": {"H–Si–H": [109]}, "centre's_charge_e": {"intrinsic": 0.46, "Bader": 2.68}, "dipole_moment_D": 0.0, "highest_filled_level_eV": -9.85, "orbital_gap_eV": 9.75, "zero_point_energy_kJ_per_mol": 81.3, "entropy_at_298_K_J_per_mol_K": 205, "strongest_harmonic_infrared_bands_[cm⁻¹,km/mol]": [[904, 364], [2238, 315]], "atoms_Å": "Si 0.000 0.000 0.000; H -0.189 -1.051 -1.030; H -1.316 0.583 0.359; H 0.622 -0.597 1.207; H 0.883 1.065 -0.537"}}, {"species": "Me2C=CH2", "name": "isobutene", "formula": "C4H8", "smiles": "C=C(C)C", "spin": "singlet"}], "run_times": ["search over shapes, conformers and spins, with the learned potential OrbMol-v2, 3 runs (5 to 17 atoms): 9 to 43 s each on 4 vCPUs (AMD EPYC, Intel Xeon).", "PBE0-D3(BJ) relaxations and vibrations, in the DFT code (17 atoms): 54 s on 8 vCPUs (AMD EPYC).", "single points in four functionals, with PBE0's charges and bond orders, in the DFT code, 2 runs (17 atoms): 54 to 85 s each on 8 vCPUs (AMD EPYC).", "PBE0-D3(BJ) relaxations and vibrations, in the DFT code, 2 runs (5 to 12 atoms): 13 to 16 s each on 4 vCPUs (AMD EPYC).", "single points in four functionals, with PBE0's charges and bond orders, in the DFT code, 2 runs (5 to 12 atoms): 12 to 53 s each on 4 vCPUs (AMD EPYC).", "CCSD(T) in a triple-zeta basis, and MP2 in a quadruple-zeta one, in the DFT code, 2 runs (17 atoms): 77 to 88 s each on 16 vCPUs (AMD EPYC).", "CCSD(T) in a triple-zeta basis, and MP2 in a quadruple-zeta one, in the DFT code (5 atoms): 3 s on 4 vCPUs (AMD EPYC).", "CCSD(T) in a triple-zeta basis, and MP2 in a quadruple-zeta one, in the DFT code (12 atoms): 16 s on 8 vCPUs (AMD EPYC).", "search for the saddle point, with the learned potential OrbMol-v2 (17 atoms): 214 s on 4 vCPUs (AMD EPYC).", "PBE0-D3(BJ) saddle search and vibrations, in the DFT code (17 atoms): 54 s on 8 vCPUs (AMD EPYC)."]}